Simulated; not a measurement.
{"formula": "LaNb7O19", "space_group": "P321", "property": "surface energy and band edges", "of": {"face": "(0 1 -1 1)", "terminations": ["NbO (out of NbO2), with O at 0.37 Å, O (out of NbO2) at 0.57 Å, Nb (out of NbO) at 0.98 Å and LaO2 at 1.19 Å beneath it as cut", "O (out of NbO), with NbO (out of NbO2) at 0.55 Å, NbO at 0.79 Å, O at 0.92 Å, O (out of NbO2) at 1.12 Å and NbO at 1.56 Å beneath it as cut"]}, "method": {"name": "r²SCAN on a slab", "program": "dft"}, "notes": ["The cut isn't flat, but goes round some atoms.", "The cut breaks 13.8 Nb–O (1.97 to 2.49 Å) and 3.8 La–O (2.45 to 2.65 Å) bonds per nm², for the two new faces together.", "The slab's two sides differ, so its energy and stress are their means, and any pair of numbers is in the order of the terminations.", "The slab is bare and stoichiometric. A learned potential (PET-OMat) chose its cut.", "The remaining notes are on the crystal's structure and ground state.", "The gap in r²SCAN is typically 20 to 30% too narrow, by our tests."], "caution": "Some of these results are doubtful; see the notes after them.", "values": {"mean_surface_energy_J_per_m2": null, "ionisation_energy_eV": null, "electron_affinity_eV": null}, "structure": {"cell": {"a": 6.255, "c": 20.11}, "sites": [["La", "2d", "1/3", "2/3", 0.1537], ["Nb", "2d", "1/3", "2/3", 0.8414], ["Nb", "3e", 0.6448, 0, 0], ["Nb", "3f", 0.359, 0, 0.5], ["Nb", "6g", 0.0004, 0.359, 0.3124], ["O", "2d", "1/3", "2/3", 0.0226], ["O", "2d", "1/3", "2/3", 0.2854], ["O", "2d", "1/3", "2/3", 0.511], ["O", "2d", "1/3", "2/3", 0.6821], ["O", "3e", 0.2429, 0, 0], ["O", "3f", 0.757, 0, 0.5], ["O", "6g", -0.0002, 0.7546, 0.6927], ["O", "6g", 0.0347, 0.4133, 0.4032], ["O", "6g", 0.0537, 0.4287, 0.7907], ["O", "6g", 0.0575, 0.6206, 0.9058]], "relaxed_in": "r²SCAN", "starting_structure": "a measured one from the Crystallography Open Database", "slab": {"atoms": 162, "thickness_A": 15.7, "surface_cell": {"a": 6.25, "b": 21.06, "gamma": 98.5}}}, "ground_state": {"method": "r²SCAN", "program": "dft", "energy_above_hull_meV_per_atom": 0, "magnetic_order": "none"}, "notes_on_the_results": {"notes": ["As cut, the slab has an electric field inside, from a polar cut or from charge that passes between its sides, and it wasn't relaxed. Another termination of this face needn't have one. Such a field tilts a slab's levels, and makes its energy depend on its thickness. So its figures are unreliable, and none is given as a value."], "on_the_method": {"known_error": "None applies, since it gives no value."}}, "run_times": {"this_property": ["The learned potential PET-OMat, first guess at the structure, which DFT may not use (54 atoms): 17 s on 4 vCPUs (AMD EPYC).", "The learned potential PET-OMat, screening and relaxations of candidate slabs, 4 runs: from 5.2 min (at most 128 atoms, 1 face) to 16 min (at most 200 atoms, 4 faces) on 16 vCPUs (AMD EPYC), summing to 37 min.", "r²SCAN single point, 18 runs: from 26 s (108 atoms, 2 k-points, cell with vacuum) to 11 min (162 atoms, 27 k-points, cell with vacuum) on 16 vCPUs (AMD EPYC), summing to 58 min.", "r²SCAN single point, 3 runs (54 atoms, 20 k-points): 61 to 86 s each on 4 vCPUs (AMD EPYC), summing to 3.9 min.", "r²SCAN relaxation in a fixed cell, 6 runs (3 k-points, cell with vacuum): from 81 s (108 atoms, 9 steps) to 4.8 min (162 atoms, 11 steps) on 16 vCPUs (AMD EPYC), summing to 15 min.", "r²SCAN single point with band energies, 4 runs: from 19 s (54 atoms, 36 k-points, bands at 1 k-point) to 3.5 min (162 atoms, 4 k-points, bands at 11 k-points, cell with vacuum) on 16 vCPUs (AMD EPYC), summing to 10 min.", "r²SCAN single point with band energies (54 atoms, 16 k-points, bands at 1 k-point): 26 s on 4 vCPUs (AMD EPYC).", "HSE06 single point with band energies (54 atoms, 36 k-points, bands at 1 k-point): 2.2 min on 32 vCPUs (AMD EPYC).", "HSE06 single point, 2 runs (108 atoms, 2 k-points, cell with vacuum): 59 to 63 min each on 16 vCPUs (AMD EPYC).", "HSE06 single point (108 atoms, 2 k-points, cell with vacuum): 33 min on 32 vCPUs (AMD EPYC).", "Together these used 84 vCPU-hours.", "These runs were for 5 cuts of its faces together."]}}